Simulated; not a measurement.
{"series": "A free film of a compound in the phase monoclinic (P2₁/c) with (110) faces, 8 layers of cations thick, at its crystal's own lattice, with 1 × (HF taken up) on each face of the cell", "what_changes": "the compound", "about": "These values are gathered from the members' own records, and the series may have further members that aren't given here. A pair of members is compared in the methods that have both. The methods disagree on it if two put it in opposite orders, each by more than any stated margin, and it's otherwise too close to tell if one is within that margin. Signs are counted likewise. A percentage is null where the mean size is within the margin. Agreement between methods doesn't show that they're right.", "quantities": [{"quantity": "the mean surface energy of its two faces, against free HF at 0 K, in J/m²", "methods_and_checks": ["Single points, in VASP unless another code is named, on r²SCAN+rVV10 structures that the learned potential PET-MAD searched, at 0 K with static nuclei. One-shot HSE06 is HSE06's energy and levels on r²SCAN+rVV10's orbitals, without self-consistency. It hasn't been checked against measurements. A search with twice the effort, from another seed, found a lower form, by over 0.02 J/m², in 3 of 34 films with an ending or moved ions that keep their phase. The largest gain was 0.09 J/m², or 8% of their mean surface energy. The records give the forms so found, but a film with no such start may have missed as much."], "members": [{"member": "HfO2", "r²SCAN+rVV10": 0.774, "r²SCAN": 0.572, "PBEsol": 0.525, "LDA": 0.615, "one-shot HSE06": 0.486}, {"member": "ZrO2", "r²SCAN+rVV10": 0.685, "r²SCAN": 0.499, "PBEsol": 0.454, "LDA": 0.543, "one-shot HSE06": 0.421}, {"member": "Hf0.5Zr0.5O2", "r²SCAN+rVV10": 0.728, "r²SCAN": 0.534, "PBEsol": 0.489, "LDA": 0.579, "one-shot HSE06": 0.453}], "agreement": {"margin": 0.02, "all methods": {"on_each_member's_sign": {"agree": 3, "disagree": 0}, "on_each_pair's_order": {"agree": 3, "disagree": 0}}, "r²SCAN against r²SCAN+rVV10": {"on_each_member's_sign": {"agree": 3, "disagree": 0}, "on_each_pair's_order": {"agree": 3, "disagree": 0}, "mean_difference": -0.194, "mean_absolute_difference_as_percent_of_the_mean_size": 26.6, "mean_absolute_difference_in_changes_between_members_as_percent_of_their_mean_size": 18.0}, "PBEsol against r²SCAN+rVV10": {"on_each_member's_sign": {"agree": 3, "disagree": 0}, "on_each_pair's_order": {"agree": 3, "disagree": 0}, "mean_difference": -0.24, "mean_absolute_difference_as_percent_of_the_mean_size": 32.9, "mean_absolute_difference_in_changes_between_members_as_percent_of_their_mean_size": 20.2}, "LDA against r²SCAN+rVV10": {"on_each_member's_sign": {"agree": 3, "disagree": 0}, "on_each_pair's_order": {"agree": 3, "disagree": 0}, "mean_difference": -0.15, "mean_absolute_difference_as_percent_of_the_mean_size": 20.6, "mean_absolute_difference_in_changes_between_members_as_percent_of_their_mean_size": 19.1}, "one-shot HSE06 against r²SCAN+rVV10": {"on_each_member's_sign": {"agree": 3, "disagree": 0}, "on_each_pair's_order": {"agree": 3, "disagree": 0}, "mean_difference": -0.276, "mean_absolute_difference_as_percent_of_the_mean_size": 37.8, "mean_absolute_difference_in_changes_between_members_as_percent_of_their_mean_size": 27.0}}}, {"quantity": "the film's energy over the compound's usual crystal, against free HF at 0 K, in meV per cation", "methods_and_checks": ["Single points, in VASP unless another code is named, on r²SCAN+rVV10 structures that the learned potential PET-MAD searched, at 0 K with static nuclei. One-shot HSE06 is HSE06's energy and levels on r²SCAN+rVV10's orbitals, without self-consistency. It hasn't been checked against measurements. A search with twice the effort, from another seed, found a lower form, by over 0.02 J/m², in 3 of 34 films with an ending or moved ions that keep their phase. The largest gain was 0.09 J/m², or 8% of their mean surface energy. The records give the forms so found, but a film with no such start may have missed as much."], "members": [{"member": "HfO2", "r²SCAN+rVV10": 228.8, "r²SCAN": 169.1, "PBEsol": 155.2, "LDA": 181.6, "one-shot HSE06": 143.7}, {"member": "ZrO2", "r²SCAN+rVV10": 206.0, "r²SCAN": 150.0, "PBEsol": 136.4, "LDA": 163.3, "one-shot HSE06": 126.5}, {"member": "Hf0.5Zr0.5O2", "r²SCAN+rVV10": 217.3, "r²SCAN": 159.4, "PBEsol": 145.7, "LDA": 172.7, "one-shot HSE06": 135.0}], "agreement": {"margin": 3.0, "all methods": {"on_each_member's_sign": {"agree": 3, "disagree": 0}, "on_each_pair's_order": {"agree": 3, "disagree": 0}}, "r²SCAN against r²SCAN+rVV10": {"on_each_member's_sign": {"agree": 3, "disagree": 0}, "on_each_pair's_order": {"agree": 3, "disagree": 0}, "mean_difference": -57.9, "mean_absolute_difference_as_percent_of_the_mean_size": 26.6, "mean_absolute_difference_in_changes_between_members_as_percent_of_their_mean_size": 16.2}, "PBEsol against r²SCAN+rVV10": {"on_each_member's_sign": {"agree": 3, "disagree": 0}, "on_each_pair's_order": {"agree": 3, "disagree": 0}, "mean_difference": -71.6, "mean_absolute_difference_as_percent_of_the_mean_size": 32.9, "mean_absolute_difference_in_changes_between_members_as_percent_of_their_mean_size": 17.5}, "LDA against r²SCAN+rVV10": {"on_each_member's_sign": {"agree": 3, "disagree": 0}, "on_each_pair's_order": {"agree": 3, "disagree": 0}, "mean_difference": -44.8, "mean_absolute_difference_as_percent_of_the_mean_size": 20.6, "mean_absolute_difference_in_changes_between_members_as_percent_of_their_mean_size": 19.7}, "one-shot HSE06 against r²SCAN+rVV10": {"on_each_member's_sign": {"agree": 3, "disagree": 0}, "on_each_pair's_order": {"agree": 3, "disagree": 0}, "mean_difference": -82.3, "mean_absolute_difference_as_percent_of_the_mean_size": 37.9, "mean_absolute_difference_in_changes_between_members_as_percent_of_their_mean_size": 24.6}}}, {"quantity": "the film's gap, in eV", "methods_and_checks": ["Single points, in VASP unless another code is named, on r²SCAN+rVV10 structures that the learned potential PET-MAD searched, at 0 K with static nuclei. One-shot HSE06 is HSE06's energy and levels on r²SCAN+rVV10's orbitals, without self-consistency. The crystals' ionisation energies in HSE06, one-shot or self-consistent, against 9 from photoemission on oxides and GaN: 7% off on average (our mark is 10%), and 3 are too large in size; the changes between them are 71% off (mark 50%), and 24 of 27 go the right way. This missed our marks. A search with twice the effort, from another seed, found a lower form, by over 0.02 J/m², in 3 of 34 films with an ending or moved ions that keep their phase. The largest gain was 0.09 J/m², or 8% of their mean surface energy. The records give the forms so found, but a film with no such start may have missed as much. With hydrogen on the faces, the levels depend on which of several nearly tied arrangements is lowest. In 33 of our first 94 watered films with several forms, those within 0.1 eV of each other differed by over 0.5 eV in the vacuum's step, and by up to 1.9 eV, or 30% of an ionisation energy. One-shot gaps are wider than self-consistent ones by 10% in TiO2, 32% in CeO2, and within 5% of them in our other compounds that had both."], "members": [{"member": "HfO2", "r²SCAN+rVV10": 4.64, "one-shot HSE06": 5.87}, {"member": "ZrO2", "r²SCAN+rVV10": 4.27, "one-shot HSE06": 5.47}, {"member": "Hf0.5Zr0.5O2", "r²SCAN+rVV10": 4.37, "one-shot HSE06": 5.58}], "agreement": {"margin": 0.05, "one-shot HSE06 against r²SCAN+rVV10": {"on_each_member's_sign": {"agree": 3, "disagree": 0}, "on_each_pair's_order": {"agree": 3, "disagree": 0}, "mean_difference": 1.21, "mean_absolute_difference_as_percent_of_the_mean_size": 27.4, "mean_absolute_difference_in_changes_between_members_as_percent_of_their_mean_size": 8.1}}}, {"quantity": "the crystal's ionisation energy through the film's faces, as their mean, in eV", "methods_and_checks": ["Single points, in VASP unless another code is named, on r²SCAN+rVV10 structures that the learned potential PET-MAD searched, at 0 K with static nuclei. One-shot HSE06 is HSE06's energy and levels on r²SCAN+rVV10's orbitals, without self-consistency. The crystals' ionisation energies in HSE06, one-shot or self-consistent, against 9 from photoemission on oxides and GaN: 7% off on average (our mark is 10%), and 3 are too large in size; the changes between them are 71% off (mark 50%), and 24 of 27 go the right way. This missed our marks. A search with twice the effort, from another seed, found a lower form, by over 0.02 J/m², in 3 of 34 films with an ending or moved ions that keep their phase. The largest gain was 0.09 J/m², or 8% of their mean surface energy. The records give the forms so found, but a film with no such start may have missed as much. With hydrogen on the faces, the levels depend on which of several nearly tied arrangements is lowest. In 33 of our first 94 watered films with several forms, those within 0.1 eV of each other differed by over 0.5 eV in the vacuum's step, and by up to 1.9 eV, or 30% of an ionisation energy. One-shot gaps are wider than self-consistent ones by 10% in TiO2, 32% in CeO2, and within 5% of them in our other compounds that had both."], "members": [{"member": "HfO2", "r²SCAN+rVV10": 7.75, "one-shot HSE06": 8.49}, {"member": "ZrO2", "r²SCAN+rVV10": 7.65, "one-shot HSE06": 8.38}, {"member": "Hf0.5Zr0.5O2", "r²SCAN+rVV10": 7.7, "one-shot HSE06": 8.43}], "agreement": {"margin": 0.05, "one-shot HSE06 against r²SCAN+rVV10": {"on_each_member's_sign": {"agree": 3, "disagree": 0}, "on_each_pair's_order": {"agree": 1, "disagree": 0, "too_close_to_tell": 2}, "mean_difference": 0.733, "mean_absolute_difference_as_percent_of_the_mean_size": 9.5, "mean_absolute_difference_in_changes_between_members_as_percent_of_their_mean_size": 10.0}}}, {"quantity": "the energy of the change from the bare film, against free HF at 0 K, in eV for each (HF taken up)", "methods_and_checks": ["Single points, in VASP unless another code is named, on r²SCAN+rVV10 structures that the learned potential PET-MAD searched, at 0 K with static nuclei. One-shot HSE06 is HSE06's energy and levels on r²SCAN+rVV10's orbitals, without self-consistency. It hasn't been checked against measurements. A search with twice the effort, from another seed, found a lower form, by over 0.02 J/m², in 3 of 34 films with an ending or moved ions that keep their phase. The largest gain was 0.09 J/m², or 8% of their mean surface energy. The records give the forms so found, but a film with no such start may have missed as much."], "members": [{"member": "HfO2", "r²SCAN+rVV10": -2.662, "r²SCAN": -2.577, "PBEsol": -2.375, "LDA": -2.61, "one-shot HSE06": -2.433}, {"member": "ZrO2", "r²SCAN+rVV10": -2.469, "r²SCAN": -2.388, "PBEsol": -2.211, "LDA": -2.454, "one-shot HSE06": -2.289}, {"member": "Hf0.5Zr0.5O2", "r²SCAN+rVV10": -2.566, "r²SCAN": -2.484, "PBEsol": -2.293, "LDA": -2.529, "one-shot HSE06": -2.362}], "agreement": {"margin": 0.03, "all methods": {"on_each_member's_sign": {"agree": 3, "disagree": 0}, "on_each_pair's_order": {"agree": 3, "disagree": 0}}, "r²SCAN against r²SCAN+rVV10": {"on_each_member's_sign": {"agree": 3, "disagree": 0}, "on_each_pair's_order": {"agree": 3, "disagree": 0}, "mean_difference": 0.0827, "mean_absolute_difference_as_percent_of_the_mean_size": 3.2, "mean_absolute_difference_in_changes_between_members_as_percent_of_their_mean_size": 2.1}, "PBEsol against r²SCAN+rVV10": {"on_each_member's_sign": {"agree": 3, "disagree": 0}, "on_each_pair's_order": {"agree": 3, "disagree": 0}, "mean_difference": 0.273, "mean_absolute_difference_as_percent_of_the_mean_size": 10.6, "mean_absolute_difference_in_changes_between_members_as_percent_of_their_mean_size": 15.0}, "LDA against r²SCAN+rVV10": {"on_each_member's_sign": {"agree": 3, "disagree": 0}, "on_each_pair's_order": {"agree": 3, "disagree": 0}, "mean_difference": 0.0347, "mean_absolute_difference_as_percent_of_the_mean_size": 1.4, "mean_absolute_difference_in_changes_between_members_as_percent_of_their_mean_size": 19.2}, "one-shot HSE06 against r²SCAN+rVV10": {"on_each_member's_sign": {"agree": 3, "disagree": 0}, "on_each_pair's_order": {"agree": 3, "disagree": 0}, "mean_difference": 0.204, "mean_absolute_difference_as_percent_of_the_mean_size": 8.0, "mean_absolute_difference_in_changes_between_members_as_percent_of_their_mean_size": 25.4}}}, {"quantity": "the mean surface stress, in N/m", "methods_and_checks": ["Single points, in VASP unless another code is named, on r²SCAN+rVV10 structures that the learned potential PET-MAD searched, at 0 K with static nuclei. One-shot HSE06 is HSE06's energy and levels on r²SCAN+rVV10's orbitals, without self-consistency. It hasn't been checked against measurements. A search with twice the effort, from another seed, found a lower form, by over 0.02 J/m², in 3 of 34 films with an ending or moved ions that keep their phase. The largest gain was 0.09 J/m², or 8% of their mean surface energy. The records give the forms so found, but a film with no such start may have missed as much."], "members": [{"member": "HfO2", "r²SCAN+rVV10": -0.32}, {"member": "ZrO2", "r²SCAN+rVV10": -0.45}, {"member": "Hf0.5Zr0.5O2", "r²SCAN+rVV10": -0.35}]}]}